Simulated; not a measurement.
{"formula": "ScRu2Sn", "space_group": "P4/mmm", "property": "Bader charges", "method": {"name": "r²SCAN, with Bader's analysis of the density", "program": "our DFT code", "known_error": "In our tests on over 100 crystals, our DFT code's and VASP's mean charges of an element differed by 0.01 e in the median, and by about 0.3 e at most, in perchlorates, where our DFT code's match a calculation with all the electrons."}, "notes": ["A Bader charge is not an oxidation state: in a salt it's usually smaller, and in an alloy it also counts how the atoms share the space.", "Our own script averages the atoms' charges, and gives any maximum of the density on a bond between two like atoms of a non-metal or metalloid to those atoms.", "Electrons between the atoms, as in an electride, count as an atom's unless the density has a maximum there.", "The values leave out spin–orbit coupling."], "structure": {"cell": {"a": 4.465, "c": 3.245}, "sites": [["Sc", "1a", 0, 0, 0], ["Ru", "2e", 0, 0.5, 0.5], ["Sn", "1c", 0.5, 0.5, 0]], "relaxed_in": "r²SCAN", "starting_structure": "a calculated one from the Open Quantum Materials Database"}, "values": {"mean_charges_e": {"Sc": 1.55, "Ru": -0.95, "Sn": 0.35}, "mean_basin_volumes_Å3": {"Sc": 9.6, "Ru": 19.2, "Sn": 16.6}}, "ground_state": {"method": "r²SCAN", "program": "our DFT code", "energy_above_hull_meV_per_atom": 0, "magnetic_order": "none"}, "run_times": {"this_property": ["Our DFT code, r²SCAN single point with Bader charges (4 atoms, 3,240 k-points): 19 s on 4 vCPUs (AMD EPYC)."]}}